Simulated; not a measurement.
{"formula": "SeO2", "space_group": "P4_2/mbc", "property": "core-level shift in X-ray photoemission", "of": {"line": "O 1s", "reference": "IrO₂, in space group 136"}, "method": {"name": "r²SCAN without spin–orbit coupling, with a core electron taken out of one atom in a supercell of 48 atoms, and the valence electrons relaxed (ΔSCF). Our own script subtracts the reference crystal's result", "program": "VASP 6.6.1, with our DFT code and pydefect 0.10.1 for a charged supercell's images", "known_error": "In our tests on 16 lines of oxides with a gap, 11 shifts were 0.4 to 1.5 eV above the measured ones, by 1.1 on average, and the others, which were Ti's and those of the narrow-gap Bi₂O₂Se, were up to 0.8 below them."}, "notes": ["The hole leaves the supercell charged. The screening part includes a correction of +0.60 eV for its periodic images, with the electrons' permittivity of 3.6 to 4.5 that our DFT code gives in r²SCAN.", "Counted from the valence band's top, as the known error's measurements of such crystals are too, a shift tells as much of that top as of the atom's charge. Counted from the Fermi level, as most spectra are, the line would lie higher by up to that top's real distance from the conduction band. The top is r²SCAN's, whose error differs between kinds of state, so a small shift between two crystals with unlike tops may be the functional's.", "The sites of O are numbered as the structure lists them, and a value without a site is the mean over its atoms.", "A positive shift is a higher binding energy than the reference's. The initial-state part is from the level's depth in the ground state, and the screening part is positive where the hole is screened less well than in the reference. Satellites, vibrations and surfaces are left out.", "The level's depth is from the crystal's own cell, and the screening part from two runs of the supercell with the same settings, with the hole and without. There the hole's atom is a species of its own, and the others may have softer PAW files.", "The reference was calculated at its measured structure.", "The remaining notes are on the crystal's structure and ground state.", "The gap in r²SCAN+rVV10 is typically 20 to 30% too narrow, by our tests."], "values": {"binding_energy_from_the_valence_band_top_eV": 529.11, "binding_energy_shift_eV": -0.89, "initial_state_part_eV": -2.4, "screening_part_eV": 1.51, "binding_energy_from_the_valence_band_top_by_site_eV": {"O1": 529.49, "O2": 528.72}, "binding_energy_shift_by_site_eV": {"O1": -0.51, "O2": -1.28}, "initial_state_part_by_site_eV": {"O1": -1.92, "O2": -2.88}, "screening_part_by_site_eV": {"O1": 1.41, "O2": 1.61}, "counted_from": "the valence band's top", "reference_counted_from": "the Fermi level"}, "structure": {"cell": {"a": 8.283, "c": 5.065}, "sites": [["Se", "8h", 0.1352, 0.207, 0], ["O", "8g", 0.3622, 0.8622, 0.25], ["O", "8h", 0.0586, 0.8278, 0]], "relaxed_in": "r²SCAN+rVV10", "starting_structure": "a calculated one from the Materials Project"}, "ground_state": {"method": "r²SCAN+rVV10", "program": "our DFT code", "energy_above_hull_meV_per_atom": 0, "magnetic_order": "none"}, "notes_on_the_results": {"notes": ["The remaining notes are on the crystal's structure and ground state.", "The crystal's relaxation began in space group Pbam with 24 atoms in the primitive cell, and ended within 0.03 Å of the higher symmetry of space group P4_2/mbc."]}, "run_times": {"this_property": ["Our DFT code, r²SCAN DFPT permittivity and Born charges with their ground state (24 atoms, 24 k-points, further k-points of its own for the field's response): 21 s on 16 vCPUs (AMD EPYC).", "pydefect, image-charge correction: 3 s on 4 vCPUs (AMD EPYC).", "Its runs, timed or not, include those on its reference."]}}